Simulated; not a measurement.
{"formula": "MnWO4", "space_group": "C2/c", "property": "electric field gradients and quadrupole couplings", "method": {"name": "r²SCAN+U (U = 1.7 eV on Mn and 3 eV on W)", "program": "dft", "known_error": "In our tests on 74 crystals, none a known magnet or with a U, 83 quadrupole couplings lay typically 10% from the measured ones, but small ones can be far off, and in four salts with nearly degenerate d orbitals Fe's Mössbauer splittings were mostly 1.6 to 3 times too large."}, "notes": ["The gradients are for atoms at rest. Vzz is the tensor's principal value of largest size. A coupling is the size of eQVzz/h, for the isotope's tabulated quadrupole moment Q (Stone, IAEA, INDC(NDS)-0833, 2021). A site's number counts its element's sites in the structure's order.", "Spin–orbit coupling is left out, which can move the gradients at and beside W. In our tests it moved some heavy elements' by next to nothing, and Bi's in Bi₂Se₃ by over half.", "We haven't compared a gradient at W with measurement, so the known error doesn't cover it.", "The gradients are those of the magnetic state, whose order, uneven filling of the orbitals or slight distortion can give a site a gradient or an asymmetry that the structure's symmetry forbids. Where it makes a site's atoms differ, the largest is given. An NQR line leaves out the hyperfine field of that order, which would split it.", "The remaining notes are on the crystal's structure and ground state.", "In our tests on oxides of divalent Mn or Ni, the gap in r²SCAN with a U was mostly too narrow, by up to 1.8 eV.", "r²SCAN+U can choose the wrong magnetic order, or give one to a crystal that really has none."], "caution": "Some of these results are doubtful; see the notes after them.", "values": {"sites": {"Mn": {"Vzz_1e21_V_per_m2": 10.8, "asymmetry": 0.63, "Vzz_axis": "at 88° to its shortest bond (to O)", "isotope": "55Mn", "quadrupole_coupling_size_MHz": 86.1, "highest_NQR_line_MHz": 24.2}, "W": {"Vzz_1e21_V_per_m2": 21.6, "asymmetry": 0.85}, "O1": {"Vzz_1e21_V_per_m2": 3.86, "asymmetry": 0.86, "isotope": "17O", "quadrupole_coupling_size_MHz": 2.39, "highest_NQR_line_MHz": 0.646}, "O2": {"Vzz_1e21_V_per_m2": 1.13, "asymmetry": 0.58, "isotope": "17O", "quadrupole_coupling_size_MHz": 0.697, "highest_NQR_line_MHz": 0.198}}}, "structure": {"cell": {"a": 11, "b": 5.729, "c": 4.93, "beta": 113.23}, "sites": [["Mn", "4c", 0.25, 0.25, 0], ["W", "4e", 0, 0.1915, 0.25], ["O", "8f", 0.1017, 0.0973, 0.6478], ["O", "8f", 0.1228, 0.3764, 0.2141]], "relaxed_in": "r²SCAN+U (U = 1.7 eV on Mn and 3 eV on W)", "starting_structure": "a calculated one from the Open Quantum Materials Database"}, "ground_state": {"method": "r²SCAN+U", "program": "dft", "energy_above_hull_meV_per_atom": 66, "magnetic_order": "antiferromagnetic"}, "notes_on_the_results": {"notes": ["By Löwdin's projections, Mn's d orbitals hold 5.17 electrons, and dxy + dx²−y² − (dxz + dyz)/2 − dz² is +0.06, with z along the axis of Vzz. These counts move charge from anions to cations, so they compare only between sites with like neighbours, and to about 0.03 electron. A positive imbalance makes Vzz more positive, but uneven p orbitals, which aren't counted, often outweigh it.", "Where the asymmetry is near 1, Vzz's sign and axis say little.", "The remaining notes are on the crystal's structure and ground state.", "The crystal lies 66 meV per atom above another structure of this formula, a measured one (COD 9013908) in space group P2/c."]}, "run_times": {"this_property": ["r²SCAN+U single point with electric field gradients (24 atoms, 168 k-points, spin-polarised): 42 s on 16 vCPUs (AMD EPYC).", "r²SCAN+U single point (24 atoms, 168 k-points, spin-polarised): 46 s on 16 vCPUs (AMD EPYC).", "Together these used 23 vCPU-minutes."]}}